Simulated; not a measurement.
{"formula": "ScRuIn", "space_group": "Cmcm", "property": "Mössbauer parameters", "of": {"nucleus": "99Ru"}, "method": {"name": "r²SCAN", "program": "dft", "known_error": "In our tests its isomer shifts missed 11 measured ones by 0.06 mm/s on average, of a range of 1.9."}, "notes": ["The parameters are for atoms at rest. Velocities are for the γ ray of 89.4 keV. The coupling is eQVzz, for the excited level's tabulated quadrupole moment Q of +231 mb (Stone, IAEA, INDC(NDS)-0833, 2021).", "The isomer shift is against Ru metal, from the density at the nucleus by a straight line that is fitted to the measured shifts of 11 sites. Four of those are complex ions, which we calculated in salts of our own choice. We haven't compared this nucleus's calculated couplings with measured ones.", "Spin–orbit coupling is left out, which can move the gradients at and beside In. In our tests it moved some heavy elements' by next to nothing, and Bi's in Bi₂Se₃ by over half."], "structure": {"cell": {"a": 4.553, "b": 10.705, "c": 4.575}, "sites": [["Sc", "4c", 0, 0.1131, 0.25], ["Ru", "4c", 0, 0.7546, 0.25], ["In", "4c", 0, 0.3995, 0.25]], "relaxed_in": "r²SCAN", "starting_structure": "a calculated one from the Open Quantum Materials Database"}, "values": {"sites": {"Ru": {"isomer_shift_mm_per_s": -0.5, "quadrupole_coupling_mm_per_s": 0.19, "Vzz_1e21_V_per_m2": 2.39, "asymmetry": 0.22, "Vzz_axis": "along b"}}}, "ground_state": {"method": "r²SCAN", "program": "dft", "energy_above_hull_meV_per_atom": 20, "magnetic_order": "none"}, "notes_on_the_results": {"notes": ["By Löwdin's projections, Ru's d orbitals hold 7.56 electrons, and dxy + dx²−y² − (dxz + dyz)/2 − dz² is −0.11, with z along the axis of Vzz. These counts move charge from anions to cations, so they compare only between sites with like neighbours, and to about 0.03 electron. A positive imbalance makes Vzz more positive, but uneven p orbitals, which aren't counted, often outweigh it.", "The remaining notes are on the crystal's structure and ground state.", "The crystal lies 20 meV per atom above another structure of this formula, one from Alexandria in space group I4mm."]}, "run_times": {"this_property": ["r²SCAN single point with electric field gradients (6 atoms, 3,456 k-points): 16 s on 16 vCPUs (AMD EPYC).", "r²SCAN single point with electric field gradients (6 atoms, 1,600 k-points): 28 s on 4 vCPUs (Intel Xeon).", "r²SCAN single point (6 atoms, 864 k-points): 23 s on 4 vCPUs (Intel Xeon).", "Together these used 7.7 vCPU-minutes."]}}